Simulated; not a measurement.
{"series": "surface segregation, as the crystal changes (dopant: Ga; its sublattice: cation sites; face: (10-10); cover: none)", "what_changes": "the crystal", "about": "These values are gathered from the members' own records, and the series may have further members that aren't given here. A pair of members is compared in the methods that have both. The methods disagree on it if two put it in opposite orders, each by more than any stated margin, and it's otherwise too close to tell if one is within that margin. Signs are counted likewise. A percentage is null where the mean size is within the margin. Agreement between methods doesn't show that they're right.", "quantities": [{"quantity": "the segregation energy from a deep layer to the lowest site in the outermost layer of the atoms that it replaces, with any cover left in place, in eV", "methods_and_checks": ["Plane-wave PAW DFT on slabs in the DFT code, with no zero-point terms. The structures were relaxed with r²SCAN+rVV10, and any other method is a single point on those. This sort of step missed our check against measurements. Against 6 measured segregation enthalpies on Si(001) and Ge(001), r²SCAN+rVV10 was off by 0.29 eV on average (53% of their mean size), and too low in 4. On the same structures the error was 0.30 eV (53%) in HSE06-D3(BJ), 0.26 eV (47%) in rev-vdW-DF2, 0.28 eV (51%) in RPBE. Of 9 differences over 0.3 eV between those cases, r²SCAN+rVV10 had the right sign in 8, and was off by 0.39 eV (72%) on average. The references are all one laboratory's, from growth that may not have reached equilibrium, and no compound was checked. RPBE has no dispersion term, so can put a state that dispersion binds, as it does a large adsorbed molecule, far too high. The methods' agreement is therefore also counted without it. "], "members": [{"member": "AlN", "r²SCAN+rVV10": -0.33, "HSE06-D3(BJ)": -0.36, "rev-vdW-DF2": -0.37, "RPBE": -0.41, "ωB97M-V": -0.31}, {"member": "InN", "r²SCAN+rVV10": -0.26, "HSE06-D3(BJ)": -0.27, "rev-vdW-DF2": -0.2, "RPBE": -0.24}], "agreement": {"margin": 0.03, "all methods but RPBE": {"on_each_member's_sign": {"agree": 2, "disagree": 0}, "on_each_pair's_order": {"agree": 1, "disagree": 0}}, "all methods": {"on_each_member's_sign": {"agree": 2, "disagree": 0}, "on_each_pair's_order": {"agree": 1, "disagree": 0}}, "HSE06-D3(BJ) against r²SCAN+rVV10": {"on_each_member's_sign": {"agree": 2, "disagree": 0}, "on_each_pair's_order": {"agree": 1, "disagree": 0}, "mean_difference": -0.02, "mean_absolute_difference_as_percent_of_the_mean_size": 6.8, "mean_absolute_difference_in_changes_between_members_as_percent_of_their_mean_size": 28.6}, "rev-vdW-DF2 against r²SCAN+rVV10": {"on_each_member's_sign": {"agree": 2, "disagree": 0}, "on_each_pair's_order": {"agree": 1, "disagree": 0}, "mean_difference": 0.01, "mean_absolute_difference_as_percent_of_the_mean_size": 16.9, "mean_absolute_difference_in_changes_between_members_as_percent_of_their_mean_size": 142.9}, "RPBE against r²SCAN+rVV10": {"on_each_member's_sign": {"agree": 2, "disagree": 0}, "on_each_pair's_order": {"agree": 1, "disagree": 0}, "mean_difference": -0.03, "mean_absolute_difference_as_percent_of_the_mean_size": 16.9, "mean_absolute_difference_in_changes_between_members_as_percent_of_their_mean_size": 142.9}}}, {"quantity": "the segregation energy from a deep layer to the lowest site in the second outermost layer of the atoms that it replaces, with any cover left in place, in eV", "methods_and_checks": ["Plane-wave PAW DFT on slabs in the DFT code, with no zero-point terms. The structures were relaxed with r²SCAN+rVV10, and any other method is a single point on those. This sort of step missed our check against measurements. Against 6 measured segregation enthalpies on Si(001) and Ge(001), r²SCAN+rVV10 was off by 0.29 eV on average (53% of their mean size), and too low in 4. On the same structures the error was 0.30 eV (53%) in HSE06-D3(BJ), 0.26 eV (47%) in rev-vdW-DF2, 0.28 eV (51%) in RPBE. Of 9 differences over 0.3 eV between those cases, r²SCAN+rVV10 had the right sign in 8, and was off by 0.39 eV (72%) on average. The references are all one laboratory's, from growth that may not have reached equilibrium, and no compound was checked. RPBE has no dispersion term, so can put a state that dispersion binds, as it does a large adsorbed molecule, far too high. The methods' agreement is therefore also counted without it. "], "members": [{"member": "AlN", "r²SCAN+rVV10": 0.09, "HSE06-D3(BJ)": 0.08, "rev-vdW-DF2": 0.08, "RPBE": 0.05, "ωB97M-V": 0.09}, {"member": "InN", "r²SCAN+rVV10": -0.22, "HSE06-D3(BJ)": -0.23, "rev-vdW-DF2": -0.2, "RPBE": -0.18}], "agreement": {"margin": 0.03, "all methods but RPBE": {"on_each_member's_sign": {"agree": 2, "disagree": 0}, "on_each_pair's_order": {"agree": 1, "disagree": 0}}, "all methods": {"on_each_member's_sign": {"agree": 2, "disagree": 0}, "on_each_pair's_order": {"agree": 1, "disagree": 0}}, "HSE06-D3(BJ) against r²SCAN+rVV10": {"on_each_member's_sign": {"agree": 2, "disagree": 0}, "on_each_pair's_order": {"agree": 1, "disagree": 0}, "mean_difference": -0.01, "mean_absolute_difference_as_percent_of_the_mean_size": 6.5, "mean_absolute_difference_in_changes_between_members_as_percent_of_their_mean_size": 0.0}, "rev-vdW-DF2 against r²SCAN+rVV10": {"on_each_member's_sign": {"agree": 2, "disagree": 0}, "on_each_pair's_order": {"agree": 1, "disagree": 0}, "mean_difference": 0.005, "mean_absolute_difference_as_percent_of_the_mean_size": 9.7, "mean_absolute_difference_in_changes_between_members_as_percent_of_their_mean_size": 9.7}, "RPBE against r²SCAN+rVV10": {"on_each_member's_sign": {"agree": 2, "disagree": 0}, "on_each_pair's_order": {"agree": 1, "disagree": 0}, "mean_difference": 0.0, "mean_absolute_difference_as_percent_of_the_mean_size": 25.8, "mean_absolute_difference_in_changes_between_members_as_percent_of_their_mean_size": 25.8}}}]}